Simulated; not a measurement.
{"step": "Ni(dmap)2* → Ni(dmap)* + dmap*", "covered_by": "Cl*, 8 in the cell, or 5.2 a nm²", "abbreviations": {"dmap": "1-dimethylamino-2-propoxide, C5H12NO"}, "face": "NiSi(111)", "about": "Part of a network of reactions for the thermal atomic layer deposition of NiSi on itself. The slab was cut from the crystal at rev-vdW-DF2's lattice (a = 5.156, b = 3.364, c = 5.600 Å), and is 8.2 Å thick, with its lowest 57% of atoms held and Ni and Si outermost. In rev-vdW-DF2 it had the lowest surface energy, by only 1 to 3%, of 39 endings of 9 low-index faces that aren't polar, each in its smallest cell, at chemical potentials midway between those of the film's equilibria with its two neighbouring solids. In rev-vdW-DF2's tests of this slab with Cl, CO and an adatom, a finer k-mesh than the energies' moved an energy of adsorption by up to 0.01 eV (0.8%), a wider cell (where the site was the same) by 0.009 eV (0.7%), and more held layers by 0.03 eV (2.3%), where the percentages are of those energies' mean size.", "method": "Plane-wave PAW DFT in our DFT code. rev-vdW-DF2 made the structures and vibrations, from starts that learned potentials proposed, and r²SCAN+rVV10, optB88-vdW and RPBE are single points on those structures. optB88-vdW is close kin to rev-vdW-DF2, so their agreement shows little. RPBE has no dispersion, so it binds large fragments too weakly, to the slab and to each other. A star marks what is adsorbed. Energies are electronic, with no zero-point energy unless they say so. PET-MAD ran with D3 dispersion. The slab is Ni56Si64, with its lowest 68 atoms held, in a cell of 1.54 nm² by 27.5 Å, with a dipole correction. Its k-mesh is 2×2 shifted for structures and 3×3 shifted for energies, which are extrapolated from a Gaussian smearing of 0.2 eV. Each energy had a search for lower electronic states. rev-vdW-DF2's also tested for a magnet, and the other methods have spin only where it found one. In a bond or a structure the slab's atoms are marked (s) and the layer's (l), and z is from the slab's highest atom under the layer alone. Atoms count as bonded within 1.22 times the sum of their covalent radii plus 0.1 Å, and hollows of different stacking aren't told apart. Wavenumbers are with the slab held still, so by the reduced mass the stretch of a bond to one of its atoms is too low, by up to about half where that atom is much the lighter. The layer is held still too, so the stretch of a heavy atom's bond to one of its light atoms can be several times too low. The layer's copies are spectators, and whatever the equation names is added to them. Every structure has that same count, which stay whole on the slab but are arranged anew, and its energy is taken against the layer alone, as its own search arranged it, which needn't be the lowest way. What is added can squeeze the spectators into the rest of a small cell, which can cost more than on a wide face at this coverage. Only a metal atom that is added, bare or in a complex, may bond to spectators, and not if one of its ligands is their like. Any other bond to one counts as another species, and so as another step. Whether such a layer would form, or last at a process's temperature, isn't tested here. Each reactant and product is at its lowest found, in a cell of its own with the whole layer. But Ni(dmap)2* was sought by landing the free molecule, so a lower form may lie behind a barrier. A path may pass through such a form, and the values still count from the given one.", "the_layer_alone_in_rev-vdW-DF2": {"copies_by_their_bonds": {"Cl to 1 Si": 8}}, "search": "The learned potential PET-MAD began 32 scans, tried tops in 112 further arrangements of the spectators, and refined the lowest. A further search put DFT's top on the clean face among the spectators. DFT tried only the lowest few paths, and a lower one may exist. Moves between sites, of the spectators too, are taken to be faster than the step.", "known_errors": ["Against 15 barriers of small molecules on Ru, Rh, Ir and NiAl, derived from measurements (three are those of functionals that match molecular beams, one of them RPBE), the mean absolute error was 0.41 eV (46% of the mean size) in rev-vdW-DF2, 0.50 (55%) in r²SCAN+rVV10, 0.35 (39%) in optB88-vdW and 0.16 (18%) in RPBE. On average rev-vdW-DF2 put the 7 from the gas 0.56 eV (77%) too low, the 5 splittings on the surface 0.29 eV (31%) too low and the 3 recombinations 0.28 eV (22%) too high. In rev-vdW-DF2, 29 differences between them of over 0.2 eV (0.87 on average) were 58% off, and 86% had the right sign. So rev-vdW-DF2 missed our pass mark (0.2 eV and 25%, with differences under 50% off and 85% right in sign). RPBE met it. Trends between faces are barely tested. No measured case had a halogen, a precursor or a large ligand, or was on Mo or a silicide.", "In all 26 whole reactions that were checked against tabulated enthalpies (of metal halides, carbonyls and RuO₄), all four methods put the way from the gaseous precursor to the film too far uphill, by a mean 1.6 to 1.9 eV a molecule (47% to 57% of the mean size). Their spread doesn't show this error, and how it's shared among the steps is unknown.", "That check is of clean faces. Among spectators only two values were checked, water's binding among O on Ru and CO's barrier to burning among O on Rh (with 0.44 of a layer, against the measured 0.5), and the mean absolute error was 0.18 eV (20% of the mean size) in rev-vdW-DF2, 0.33 (37%) in r²SCAN+rVV10, 0.18 (21%) in optB88-vdW and 0.27 (30%) in RPBE. These are too few for a pass.", "A lower arrangement may exist. A fragment that is no step's reactant has seldom had such a start.", "Of 161 random states and tops on covered faces, a search twice as long from another seed found one lower by over 0.1 eV for 29 (18%), by 1.12 eV at most, and only a higher one for 25. It found one for 1 of the 2 that had none.", "In 14 random cases with no spin in the narrower cells, VASP's r²SCAN+rVV10 gave the saddles' heights over their two ends within 0.008 eV of this program's on average (1.0% of their mean size), and 0.04 eV at worst."], "outcome": "The top is a saddle that was converged on DFT's forces, with a negative curvature along its mode. DFT relaxations from its two sides gave the structures before and after it. Those could stop at 0.05 eV/Å, so either may be a shelf and no true minimum.", "top_above_the_reactants_eV": {"covered": {"rev-vdW-DF2": 0.37, "r²SCAN+rVV10": 0.49, "optB88-vdW": 0.35, "RPBE": -0.07, "range": "0.56 eV, 175% of their mean size (0.14 eV without RPBE)"}, "clean": {"rev-vdW-DF2": 0.27, "r²SCAN+rVV10": 0.39, "optB88-vdW": 0.23, "RPBE": 0.17}}, "top_above_the_free_molecule_eV": {"covered": {"rev-vdW-DF2": -2.33, "r²SCAN+rVV10": -2.43, "optB88-vdW": -2.62, "RPBE": 0.3, "range": "2.92 eV, 152% of their mean size (0.29 eV without RPBE)", "signs": "differ, but only by RPBE's"}, "clean": {"rev-vdW-DF2": -4.44, "r²SCAN+rVV10": -4.68, "optB88-vdW": -4.63, "RPBE": -2.55}}, "entrance": "PET-MAD pressed the molecule through the layer onto the slab and lifted it off in several ways, and DFT relaxed only the highest point of the lowest one or two, with the height of its centre held and springs that keep its bonds from stretching far, which can raise it. A point whose layer then moved by over 0.8 Å is passed over, so the easiest way in may be lower. It lay 1.8 Å from the slab, and at -0.35 eV against the free molecule in rev-vdW-DF2. So no clear barrier over the gas was seen, but the potential may hide one further in. In rev-vdW-DF2 it takes 0.7 eV/Å to hold it there, so it's on a steep slope, and the top lies elsewhere. The layer moved by up to 0.7 Å in that relaxation, so a point further in may lie higher.", "rates": {"about": "By transition-state theory, at kT/h over the highest in free energy of the top and the two sides, with no tunnelling, diffusion or count of equivalent paths. Where two fragments meet, a constant is per site, and is to be multiplied by both coverages. The adsorbate's atoms vibrate harmonically on a rigid slab, with imaginary modes and those under 50 cm⁻¹ raised to that, which understates the entropy of what is loosely bound. They leave out the layer's own vibrations and the entropy of its arrangements. The products apart have no energy here, so no rise to them is counted.", "°C": [200, 300, 400], "forward": {"rev-vdW-DF2_zero_point_change_to_the_top_eV": -0.02, "rev-vdW-DF2_prefactor_over_the_top_at_300_°C_per_s": "9.0e+12", "log10_rate_constant_per_s": {"rev-vdW-DF2": [9.1, 9.8, 10.3], "r²SCAN+rVV10": [8.0, 8.9, 9.5], "optB88-vdW": [9.5, 10.1, 10.6], "RPBE": [13.0, 13.1, 13.1], "range": [5.0, 4.2, 3.6], "range_without_RPBE": [1.5, 1.2, 1.1]}}, "from_the_gas": {"about": "Of an ideal gas that is trapped at every collision, and then either leaves or takes this step, on 15 sites a nm². It assumes a free way to where the path begins, which may be a ready hole in the layer, so the real chance may be orders of magnitude lower.", "collisions_per_site_and_s_at_10_Pa": [5000.0, 4500.0, 4200.0], "log10_chance_per_collision_if_the_way_in_is_free": {"rev-vdW-DF2": [0.0, 0.0, 0.0], "r²SCAN+rVV10": [0.0, 0.0, 0.0], "optB88-vdW": [0.0, 0.0, 0.0], "RPBE": [-10.6, -9.6, -8.9], "range": [10.6, 9.6, 8.9], "range_without_RPBE": [0.0, 0.0, 0.0]}}}, "in_rev-vdW-DF2": {"apart": {"Ni(dmap)2*": "Ni to 2 Ni and 3 Si; O to 1 Si (×2)"}, "along_the_path": {"before": {"eV_against_the_top_on_the_structures_mesh": -0.15, "parting_Ni1–O8_Å": 2.13, "bonded": "Ni to 1 Ni and 3 Si; O to 1 Si (×2)"}, "top": {"eV_against_the_top_on_the_structures_mesh": 0.0, "parting_Ni1–O8_Å": 2.48, "bonded": "Ni to 2 Si; O to 1 Si (×2); Ni to a spectator's Cl"}, "after": {"eV_against_the_top_on_the_structures_mesh": -0.98, "parting_Ni1–O8_Å": 4.28, "bonded": "Ni to 3 Si; O to 1 Si (×2)"}}, "at_the_top": {"bonds_to_the_slab_Å": {"Ni1–Si(s)": [2.18, 2.18], "O8–Si(s)": [1.68], "O27–Si(s)": [1.65]}, "own_bonds_Å": {"C2–C6": 1.52, "C6–O8": 1.47, "C6–C9": 1.54, "C9–N12": 1.46, "N12–C13": 1.45, "N12–C17": 1.45, "C21–C25": 1.52, "C25–O27": 1.44, "C25–C28": 1.54, "Ni1–N31": 2.09, "C28–N31": 1.49, "N31–C32": 1.48, "N31–C36": 1.49}, "bader_charge_e": -1.42, "bader_charges_e": {"Ni1": 0.01, "C2": 0.03, "C6": 0.43, "O8": -1.32, "C9": 0.34, "N12": -0.94, "C13": 0.34, "C17": 0.34, "C21": 0.03, "C25": 0.48, "O27": -1.33, "C28": 0.29, "N31": -0.94, "C32": 0.3, "C36": 0.28}, "work_function_eV": {"the_layer_alone": 5.55, "with_it": 4.34}, "wavenumbers_cm-1": "24i 46 61 64 71 82 98 108 114 131 136 153 157 180 189 198 223 228 250 255 259 280 293 302 308 315 343 347 349 359 416 420 441 463 468 485 503 633 657 835 840 859 870 892 897 911 958 978 1008 1015 1032 1032 1040 1079 1083 1092 1093 1101 1110 1143 1147 1169 1176 1217 1245 1260 1263 1298 1300 1325 1328 1353 1355 1367 1369 1389 1391 1412 1416 1423 1426 1428 1430 1433 1435 1435 1439 1442 1443 1448 1454 1456 1459 2780 2789 2803 2851 2881 2901 2905 2930 2953 2955 2972 2972 2977 3010 3016 3016 3018 3024 3028 3029 3035 3060 3071 3085", "to_the_nearest_spectators_Å": ["Ni1–Cl(l) 2.58", "H4–Cl(l) 2.59", "H30–Cl(l) 2.64"], "structure_Å": "Ni1 0.00 0.00 1.38; C2 3.04 0.80 3.76; H3 3.80 0.89 4.54; H4 2.98 1.75 3.21; H5 2.07 0.65 4.26; C6 3.37 -0.36 2.83; H7 4.38 -0.25 2.42; O8 2.44 -0.31 1.70; C9 3.29 -1.73 3.53; H10 2.60 -1.66 4.41; H11 2.84 -2.46 2.83; N12 4.58 -2.26 3.94; C13 4.39 -3.54 4.60; H14 3.86 -4.23 3.93; H15 3.82 -3.45 5.55; H16 5.37 -3.99 4.83; C17 5.35 -1.36 4.78; H18 4.83 -1.10 5.73; H19 5.60 -0.43 4.25; H20 6.30 -1.85 5.05; C21 -2.13 -3.85 3.66; H22 -1.98 -4.87 3.29; H23 -1.37 -3.65 4.43; H24 -3.13 -3.79 4.13; C25 -2.05 -2.86 2.51; H26 -1.07 -2.98 1.98; O27 -3.11 -3.21 1.60; C28 -2.25 -1.38 2.88; H29 -2.88 -1.33 3.79; H30 -2.81 -0.89 2.07; N31 -1.02 -0.57 3.11; C32 -0.12 -1.27 4.05; H33 -0.66 -1.53 4.98; H34 0.28 -2.18 3.59; H35 0.70 -0.60 4.31; C36 -1.47 0.70 3.74; H37 -0.60 1.33 3.96; H38 -2.14 1.24 3.06; H39 -2.01 0.48 4.68; Si(s) -0.07 1.32 -0.36; Si(s) -0.50 -1.38 -0.24; Si(s) 2.81 -0.47 0.06; Si(s) -2.96 -3.50 -0.01; Cl(l) 0.58 2.47 1.86; Cl(l) 5.12 2.18 1.81; Cl(l) -5.42 -0.82 1.68"}}, "notes": ["Where a top lies below the reactants or the products, the barrier is only the rise to the higher of those.", "In RPBE the reactant lies above the free molecule at this structure, so barriers and rates from that state mean little there."], "notes_on_the_results": {"doubts": ["In rev-vdW-DF2 1 of 6 starts of Ni(dmap)2* on the clean face didn't stay as they were. The lowest of those became Ni(dmap)* + dmap*, 0.53 eV above the given state, which may be short-lived."]}, "run_times": ["a search for a fragment's layers with the learned potential PET-MAD (144 atoms): 4,273 s on 16 vCPUs (AMD EPYC).", "anneals by molecular dynamics, and relaxations with a learned potential, and not DFT (128 atoms): 38 s on one shared H100.", "relaxations with a learned potential, and not DFT (128 atoms): 1 s on one shared H100.", "rev-vdW-DF2 relaxation of a slab in our DFT code, 5 runs (128 atoms): 82 to 324 s each on 16 vCPUs (AMD EPYC, Intel Xeon).", "rev-vdW-DF2 single point on a slab in our DFT code, with a search for lower electronic states, 4 runs (128 to 167 atoms): 94 to 1,957 s each on 16 vCPUs (Intel Xeon).", "a search for a fragment's poses with the learned potential PET-MAD (159 atoms): 4,550 s on 16 vCPUs (Intel Xeon).", "a search for a step's saddles with the learned potential PET-MAD, 3 runs (159 to 167 atoms): 1,713 to 5,539 s each on 16 vCPUs (AMD EPYC).", "a search for a fragment's poses among spectators with the learned potential PET-MAD (167 atoms): 1,787 s on 16 vCPUs (AMD EPYC).", "rev-vdW-DF2 search for a saddle and its ends in our DFT code, with the learned potential PET-MAD choosing the steps, 2 runs (167 atoms): 1,401 to 1,465 s each on 16 vCPUs (AMD EPYC, Intel Xeon).", "r²SCAN+rVV10 single point on a slab in our DFT code, with a search for lower electronic states, 2 runs (128 to 167 atoms): 222 to 310 s each on 16 vCPUs (AMD EPYC).", "optB88-vdW single point on a slab in our DFT code, with a search for lower electronic states, 2 runs (128 to 167 atoms): 84 to 170 s each on 16 vCPUs (AMD EPYC, Intel Xeon).", "RPBE single point on a slab in our DFT code, with a search for lower electronic states, 2 runs (128 to 167 atoms): 92 to 151 s each on 16 vCPUs (AMD EPYC, Intel Xeon).", "rev-vdW-DF2 force constants of an adsorbate by finite differences in our DFT code, 7 runs (167 atoms): 1,010 to 2,823 s each on 16 vCPUs (AMD EPYC, Intel Xeon)."]}